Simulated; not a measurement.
{"formula": "V4WCr5", "space_group": "P4/mmm", "property": "plasma frequency and Fermi velocity", "method": {"name": "r²SCAN", "program": "The DFT code and BoltzTraP2 26.3.1", "known_error": "In our tests on 28 metals, its plasma frequencies missed the measured ones by 13% in the median and were mostly too high, most of all in the magnets Fe and FeSn, at 1.7 and 2.6 times the measured."}, "notes": ["BoltzTraP2 interpolated the bands from 3795 irreducible k-points. The sums over the Fermi surface are at 300 K, without spin–orbit coupling. The plasma frequency is Drude's, unscreened. All electrons are taken to have one mean free path λ, which isn't calculated. Correlations that make electrons heavier are left out.", "These are the figures of the magnetic order that is given, and can change much with that order.", "The remaining notes are on the crystal's structure and ground state.", "r²SCAN puts the magnetic metals Cr, Fe and Co too low in energy beside many of their compounds, so one that has been made can seem unstable, most of all where that element is among its competing phases.", "r²SCAN can give a metal moments that are too large, or that the real one lacks, and can choose the wrong order."], "caution": "The crystal's structure or ground state is in some doubt; see the notes after the results.", "structure": {"cell": {"a": 2.954, "c": 14.75}, "sites": [["V", "2g", 0, 0, 0.2015], ["V", "2g", 0, 0, 0.4012], ["W", "1a", 0, 0, 0], ["Cr", "1d", 0.5, 0.5, 0.5], ["Cr", "2h", 0.5, 0.5, 0.1034], ["Cr", "2h", 0.5, 0.5, 0.3008]], "relaxed_in": "r²SCAN", "starting_structure": "a calculated one from the Alexandria database"}, "values": {"plasma_frequency_eV": 4.94, "rms_fermi_velocity_1e5_m_per_s": 3.84, "resistivity_times_mean_free_path_1e-16_ohm_m2": 8.72, "lowest_plasma_frequency_eV": 3.15, "highest_plasma_frequency_eV": 5.63, "resistivity_times_mean_free_path_along_best_axis_1e-16_ohm_m2": 6.62, "resistivity_times_mean_free_path_along_worst_axis_1e-16_ohm_m2": 23.8}, "ground_state": {"method": "r²SCAN", "program": "dft", "energy_above_hull_meV_per_atom": 63, "magnetic_order": "antiferromagnetic", "kind_of_order_is_decided_in_this_method": false}, "notes_on_the_results": {"notes": ["The plasma frequency is 5.63 eV in the ab plane and 3.15 along c, with a root mean square of 4.94. On their own k-mesh, these sums have 0.82 states per eV and atom at the Fermi level.", "The resistivity times λ is 6.62 × 10⁻¹⁶ Ω m² in the ab plane and 23.8 along c, with a harmonic mean of 8.72.", "The remaining notes are on the crystal's structure and ground state.", "The magnetic order is undecided, since the lowest states are too close to rank with confidence."]}, "run_times": {"this_property": ["r²SCAN single point with band energies, 26 runs (20 atoms, 338 k-points, spin-polarised): from 42 s (bands at 49 k-points) to 2.4 min (bands at 345 k-points) on 16 vCPUs (AMD EPYC), summing to 45 min.", "BoltzTraP2, band interpolation and Boltzmann transport, 5 runs (20 atoms, 36 bands): from 7 s (49 irreducible k-points) to 40 s (1,496 irreducible k-points) on 4 vCPUs (AMD EPYC), summing to 80 s.", "BoltzTraP2, band interpolation and Boltzmann transport (20 atoms, 36 bands, 3,795 irreducible k-points): 2.0 min on 32 vCPUs (AMD EPYC).", "Together these used 13 vCPU-hours."]}}